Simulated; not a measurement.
{"film": "amorphous SnO₂", "guest": "Ru", "method": "Plane-wave PAW DFT in our DFT code, at Γ, in fixed periodic cells with one added atom of the guest. Many starts were proposed by a learned potential, and r²SCAN found every structure here, with a cutoff of 330 eV, coarse grids and a held total spin. Energies are single points at those structures, with a free spin and the program's search for lower electronic states, in r²SCAN, r²SCAN+rVV10 and PBEsol at 570 eV, and in HSE06 and DD-PBE0 at 510 eV. (The cutoffs are smooth, and the program's warnings quote their upper ends, 10% higher.) Another method may prefer another site, spin or path than r²SCAN's. DD-PBE0 is PBE0 with 1/ε∞ of exact exchange, here 0.23. A full shell with a wide gap was tested for a magnetic state only in r²SCAN. There is no spin–orbit coupling, and no thermal or zero-point term. A cell's highest filled and lowest empty Kohn–Sham levels are given where they lie at the guest, shifted for its images, which can put them outside the gap.", "cells": "The film is modelled by 6 periodic cells, with no surface, which were chosen from 8 for a low energy and a wide gap. First the learned potential PET-MAD-S 1.6 quenched them from the melt at a median rate of about 60 K/ps, with springs to keep hot anions from pairing. r²SCAN, in an earlier build of our DFT code, then aged each by keeping whichever of over 100 local disturbances lowered it, and r²SCAN+rVV10 relaxed it to zero stress. This record uses 2 of them.", "check_against_measurements": "We found no measured energy of solution or charge level to check these against. Ten ions' bonds in silica, two silicate glasses and As₂Se₃ were a mean of 3.7% from those in X-ray absorption, and mostly too long, which missed our mark of 3%. The measured ions have compensating charges nearby, which these lack, and six are in a glass of another composition.", "known_errors": "Cells scatter by a median 0.14 eV, and in 10 trials another seed's first search moved the stablest energy by a mean of 0.15 eV (each about 6% of a typical one), and at worst by 0.65 eV. In cells four times as large, 9 energies at charge +1 moved by a mean of 0.02 eV (about 1%), 16 at +2 by 0.10 eV (2%), and 10 at higher charges by 0.25 eV (5%), and at worst by 0.53 eV. About a tenth of charged sites have a potential that is centred away from the guest, and can be further off. VASP's r²SCAN, at the same structures, differed from 21 energies of solution by a mean of 0.04 eV (1.5%). A search twice as hard found a site over 0.1 eV lower for 16 of 81 charges, and ended that much higher for 3. Real films have rarer and deeper sites, and other defects, than a few small cells do, and their density may differ.", "film_alone": {"atoms_in_a_cell": {"O": 70, "Sn": 35}, "density_g_per_cm3": 6.86, "r²SCAN_permittivity_at_Γ_as_a_median_of_three_cells": {"static": 14.66, "optical": 4.26}, "gap_at_Γ_eV": {"r²SCAN": 1.22, "r²SCAN+rVV10": 1.19, "PBEsol": 0.62, "HSE06": 2.26, "DD-PBE0": 2.8}}, "definitions": "An energy of solution is that of moving one atom from its own crystal (hcp Ru, relaxed in each semilocal method on a dense mesh), or from the vacuum, to the lowest site found in a cell. Any electrons go to or from the middle of that method's gap. A real contact sets another Fermi level, and each eV higher adds the charge × 1 eV, so a negative energy needn't mean that the metal dissolves. A charge is the whole cell's, and needn't be the guest's oxidation state. Its images are corrected by Kumagai and Oba's scheme. Charges from −1 to +4 were tried. A learned potential relaxed over 100 starts in a cell, in its voids and its bonds, and at each charge r²SCAN relaxed the lowest few and some others. The guest replaces no atom, so a slow reaction with the film could end lower. A charge has values only if r²SCAN leaves no loose electron, hole or spin in the film in at least half of the cells, though the film's own bonds may take up or give a pair of electrons. A level under 0 or over the gap lies in a band. Two of the film's atoms count as bonded up to 0.33 Å over their covalent radii's sum, unless both are Si, Ge, B or P and they share two or more N, O or C neighbours. A bond is listed as broken or made only if their distance also changes by over 0.5 Å, and a metal's contacts with metals, Si or Ge aren't listed.", "references'_moments_μB": {"the_free_atom": 4.0}, "charges_with_no_value": {"−1": "In r²SCAN an electron lies in the film, away from the guest, in most or all of the cells.", "0": "In r²SCAN an electron lies in the film, away from the guest, in most or all of the cells.", "+1": "In r²SCAN an electron lies in the film, away from the guest, in most or all of the cells.", "+2": "In r²SCAN an electron lies in the film, away from the guest, in most or all of the cells.", "+3": "In r²SCAN an electron lies in the film, away from the guest, in most or all of the cells.", "+4": "In r²SCAN an electron lies in the film, away from the guest, in most or all of the cells."}, "run_times": ["the guest's starting places, by geometry alone, 2 runs: 11 to 20 s each on 4 vCPUs (Intel Xeon).", "relaxations with a learned potential, and not DFT, 24 runs (106 atoms): 6 to 28 s each on one shared H100.", "relaxations at each charge, in r²SCAN at the searches' cutoff, in our DFT code (106 atoms): 3,064 s on 16 vCPUs (Intel Xeon 6975P-C).", "single points in r²SCAN, then r²SCAN+rVV10, then PBEsol, with the search for lower states, in our DFT code, 6 runs (105 to 106 atoms): 126 to 383 s each on 8 vCPUs (AMD EPYC, AMD EPYC 9755).", "single points in HSE06, then DD-PBE0, with the search for lower states, in our DFT code, 2 runs (105 atoms): 25 to 34 s each on one H200.", "relaxations at each charge, in r²SCAN at the searches' cutoff, in our DFT code, 2 runs (106 atoms): 344 to 449 s each on 4 vCPUs (AMD EPYC).", "single points in HSE06, then DD-PBE0, with the search for lower states, in our DFT code, 4 runs (106 atoms): 29 to 63 s each on one H100.", "relaxations of the film with the guest taken out, in r²SCAN at the searches' cutoff, in our DFT code, 2 runs (105 atoms): 348 to 424 s each on 4 vCPUs (AMD EPYC 9755).", "single points in r²SCAN, with the search for lower states, in our DFT code, 2 runs (105 atoms): 48 to 51 s each on 8 vCPUs (AMD EPYC 9755, Intel Xeon).", "relaxations at each charge, in r²SCAN at the searches' cutoff, in our DFT code (106 atoms): 115 s on one H100.", "the free atom in r²SCAN, in our DFT code (1 atoms): 29 s on 8 vCPUs (AMD EPYC).", "the free atom in r²SCAN+rVV10, in our DFT code (1 atoms): 34 s on 8 vCPUs (AMD EPYC).", "the free atom in PBEsol, in our DFT code (1 atoms): 9 s on 8 vCPUs (AMD EPYC).", "the free atom in HSE06, in our DFT code (1 atoms): 70 s on 8 vCPUs (AMD EPYC).", "the free atom in DD-PBE0, in our DFT code (1 atoms): 77 s on 8 vCPUs (AMD EPYC).", "the guest's own crystal, relaxed in r²SCAN, in our DFT code (2 atoms): 16 s on 8 vCPUs (AMD EPYC).", "the guest's own crystal, relaxed in r²SCAN+rVV10, in our DFT code (2 atoms): 17 s on 8 vCPUs (AMD EPYC).", "the guest's own crystal, relaxed in PBEsol, in our DFT code (2 atoms): 9 s on 8 vCPUs (AMD EPYC)."]}